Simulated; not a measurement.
{"formula": "Cs2CoCrS4", "space_group": "Fddd", "property": "Bader charges", "method": {"name": "r²SCAN+rVV10, with Bader's analysis of the density", "program": "our DFT code", "known_error": "In our tests on over 100 crystals, our DFT code's and VASP's mean charges of an element differed by 0.01 e in the median, and by about 0.3 e at most, in perchlorates, where our DFT code's match a calculation with all the electrons."}, "notes": ["A Bader charge is not an oxidation state: in a salt it's usually smaller, and in an alloy it also counts how the atoms share the space.", "Our own script averages the atoms' charges, and gives any maximum of the density on a bond between two like atoms of a non-metal or metalloid to those atoms.", "The remaining notes are on the crystal's structure and ground state.", "r²SCAN's large moments can open a gap in a chalcogenide or pnictide of Fe, Co or Ni that is really a metal, as FeSe is, though a real gap may also be over twice as wide.", "r²SCAN+rVV10 can choose the wrong magnetic order, or give one to a crystal that really has none."], "caution": "The crystal's structure or ground state is in some doubt; see the notes after the results.", "values": {"mean_charges_e": {"Cs": 0.82, "Co": 0.79, "Cr": 1.29, "S": -0.93}, "mean_basin_volumes_Å3": {"Cs": 37.2, "Co": 12.4, "Cr": 10.3, "S": 32.2}}, "structure": {"origin_choice": 2, "cell": {"a": 5.398, "b": 13.775, "c": 24.347}, "sites": [["Cs", "16g", 0.125, 0.125, 0.4479], ["Co", "8a", 0.125, 0.125, 0.125], ["Cr", "8b", 0.125, 0.125, 0.625], ["S", "32h", 0.1171, 0.287, 0.9263]], "relaxed_in": "r²SCAN+rVV10", "starting_structure": "a calculated one from the Alexandria database"}, "ground_state": {"method": "r²SCAN+rVV10", "program": "our DFT code", "energy_above_hull_meV_per_atom": 0, "magnetic_order": "ferrimagnetic", "kind_of_order_is_decided_in_this_method": false}, "notes_on_the_results": {"notes": ["The remaining notes are on the crystal's structure and ground state.", "The magnetic order is undecided, since the lowest states are too close to rank with confidence."]}, "run_times": {"this_property": ["Our DFT code, r²SCAN+rVV10 single point with Bader charges (16 atoms, 120 k-points, spin-polarised): 59 s on 16 vCPUs (Intel Xeon)."]}}